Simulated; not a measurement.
{"formula": "Sr2GdCu2NbO8", "space_group": "I4/mcm", "property": "band gap", "method": {"name": "HSE06, without phonons or spin–orbit coupling", "program": "dft", "known_error": "In our tests on 44 magnetic insulators of 3d metals, HSE06 missed the measured gap, mostly an edge of absorption, by 0.7 eV on average, and was usually too wide."}, "notes": ["Excitations within a partly filled d shell can absorb light far below this gap.", "HSE06 with spin–orbit coupling isn't set up here for magnets.", "Coordinates of k are in the reciprocal axes of the conventional cell.", "The remaining notes are on the crystal's structure and ground state.", "r²SCAN can choose the wrong magnetic order, or give one to a crystal that really has none."], "caution": "The crystal's structure or ground state is in some doubt; see the notes after the results.", "structure": {"cell": {"a": 5.459, "c": 23.273}, "sites": [["Sr", "8g", 0, 0.5, 0.1], ["Gd", "4b", 0, 0.5, 0.25], ["Cu", "8f", 0, 0, 0.1803], ["Nb", "4c", 0, 0, 0], ["O", "8f", 0, 0, 0.0838], ["O", "8h", 0.183, 0.683, 0], ["O", "16l", 0.2454, 0.7454, 0.3138]], "relaxed_in": "r²SCAN", "starting_structure": "a calculated one from the Open Quantum Materials Database"}, "values": {"band_gap_eV": 2.59, "gap_type": "indirect", "valence_top_at": "zone-boundary point k = (0.5, 0, 0.5)", "conduction_bottom_at": "Γ", "least_direct_gap_eV": 3.23, "least_direct_gap_at": "Γ", "band_gap_with_spin_orbit_eV": null}, "ground_state": {"method": "r²SCAN", "program": "dft", "energy_above_hull_meV_per_atom": 2, "band_gap_eV": 0.57, "magnetic_order": "antiferromagnetic", "kind_of_order_is_decided_in_this_method": false}, "notes_on_the_results": {"notes": ["The remaining notes are on the crystal's structure and ground state.", "The magnetic order is undecided, since the lowest states are too close to rank with confidence."]}, "run_times": {"this_property": ["HSE06 single point with band energies (28 atoms, 25 k-points, bands at 4 k-points, spin-polarised): 3.5 min on 16 vCPUs (AMD EPYC)."]}}